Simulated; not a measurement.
{"material": "Nb on In₂AsP(110)", "family": "semiconductors under one contact", "design": {"semiconductor": "In2AsP", "face": "(110)", "contact": "Nb"}, "name": "Nb on In₂AsP(110)", "semiconductor": "In2AsP", "semiconductor_face": "(110)", "contact": "Nb", "contact_structure": "bcc", "contact_space_group": "Im-3m", "spin": "none, so any magnetic order is left out", "terminating_element": null, "segregated_element": null, "method": "Periodic cells of alternating semiconductor and contact, each with two interfaces and its own orientation of the contact, which takes the strain. The learned potential PET-MAD chose each cell's endings and arrangement. Our DFT code then relaxed all but the semiconductor's middle in r²SCAN (PAW, 480 eV). A barrier joins r²SCAN's Fermi level to the bulk's HSE06 band edges through the electrostatic potential in that middle, with spin–orbit coupling in the valence edge. It and the interface energy are means of the cell's two interfaces. The interface energy is against the bulk semiconductor and the strained contact, whose strain energy is the learned potential's, at the chemical potentials given, which are in the middle of any range that is left free, and against the pure element for any added atoms. That with no reservoir has each cell at the potentials that favour it least, of those that the two crystals allow with the difference between the two mixed elements held as given. A relaxation has settled once its forces are under 0.12 eV/Å and the next step promises under 0.03 eV, or once they are under 0.35 eV/Å and two steps have gained under 0.03 eV.", "check_against_measurements": {"summary": "The calculated electron barriers were compared with 84 published values, for cleanly laid metals and a few silicides on 16 semiconductors, and their difference between two semiconductors under one contact was 0.42 eV off (root mean square), or 0.38 eV without two partly finished cases. Diamond, SiC, GaN and ZnO were then set aside, as their barriers had been 0.6 to 1.2 eV off in separate checks of changing the contact, and on the other eleven it was 0.30 eV off, against 0.58 eV for predicting none, with barriers that were 0.16 eV too low on average, and nearly 0.4 eV on ZnS, ZnTe and CdTe. The difference between two contacts on one III–V crystal was worse than predicting none, and so was that between two nitrides or other such compounds on Si or Ge. On Ge, counting a later comparison, six of the seven contacts that were calculated under 0.35 eV measure 0.49 to 0.60. The ordered alloys, InAs, GaSb, AlSb, AlP, BP, BAs, BeTe, CdSe, the polar faces of CdS, compound contacts on any of these but Si and Ge, hole barriers, interface energies and the effect of changing the face are unchecked.", "properties": {"electron barrier": {"bar": "missed, with an error in a change of 0.42 eV, against a bar of 0.40 and 1.50 for predicting no change, once two partly finished cases are counted", "least_change_taken_as_resolved": "0.45 eV"}}, "failed": {"a barrier's change between two contacts on one III–V crystal": "an error in a change of 0.22 eV, against a bar of 0.40 and 0.17 for predicting no change", "a barrier's change between two nitrides or other such compounds on Si or Ge": "an error in a change of 0.36 eV, against a bar of 0.40 and 0.26 for predicting no change"}}, "notes": ["arsenic's chemical potential is against its layers as r²SCAN relaxed them, which lie much further apart than in grey arsenic", "every interface is clean and at 0 K; the search lets the outer 3 to 4 Å of each crystal mix, which for a reactive metal can take up most or all of the contact, as that may be only 11 Å thick", "the search is short and can miss the lowest arrangement, and the barriers have no image lowering or band bending", "the k-mesh is shifted to leave out the zone's centre, so states at a band's very edge aren't sampled; a negative barrier means that the Fermi level lies in the band, and its size is rough", "VASP supplied the band edges' small steps from the k-mesh to the true extrema, and the spin–orbit shift", "the two mixed elements' chemical potentials differ as the energies of formation of InAs and InP do, or as nearly as the contact allows", "In₂AsP is an ordered crystal, which stands for the alloy with equal parts"], "caution": "Some of these results are doubtful; see the notes after them.", "electron_barrier_eV": 0.02, "hole_barrier_eV": 0.73, "hse06_band_gap_eV": 0.75, "interface_energy_J_per_m2": -0.42, "interface_energy_with_no_reservoir_J_per_m2": -0.27, "values_are": "means over the cells", "cells_without_a_result": 0, "barrier_standard_error_eV": 0.1, "barrier_standard_error_is": "from the 0.14 eV by which such a contact's cells usually scatter", "chemical_potentials_against_the_elements_eV": {"In": -0.37, "As": -0.39, "P": -0.37, "Nb": 0.0}, "cells": [{"contact_face": "(100)", "contact_strains_percent": [5.0, -1.0], "area_angstrom2": 102.0, "formula": "As25In47Nb72P29", "electron_barrier_eV": 0.1, "hole_barrier_eV": 0.65, "interface_energy_J_per_m2": -0.52, "rough_electron_barriers_at_the_semiconductors_upper_and_lower_faces_from_the_field_in_its_middle_eV": [0.05, 0.16], "k_mesh": [4, 2, 1], "largest_force_eV_per_angstrom": 0.101, "relaxation_settled": true, "thickest_mixed_layer_angstrom": 0.0, "contact_atoms": 72, "contact_atoms_over_3.6_angstrom_from_the_semiconductors": 36, "structure_from_the_learned_potential": {"lattice_angstrom": [[4.248, 6.001, 0.0], [-12.744, 6.001, 0.0], [-6.852, 0.474, 38.406]], "species": ["Nb", "Nb", "Nb", "Nb", "Nb", "Nb", "Nb", "Nb", "Nb", "Nb", "Nb", "Nb", "Nb", "Nb", "Nb", "Nb", "Nb", "Nb", "Nb", "Nb", "Nb", "Nb", "Nb", "Nb", "Nb", "Nb", "Nb", "P", "P", "P", "P", "As", "As", "As", "As", "In", "As", "In", "In", "In", "In", "P", "In", "In", "In", "P", "P", "P", "In", "As", "As", "As", "As", "In", "In", "In", "In", "In", "P", "In", "P", "In", "P", "In", "P", "As", "As", "As", "As", "In", "In", "In", "In", "In", "P", "In", "P", "In", "P", "In", "P", "As", "As", "As", "As", "In", "In", "In", "In", "In", "P", "In", "P", "In", "P", "In", "P", "In", "As", "In", "As", "In", "As", "In", "As", "P", "In", "In", "P", "P", "P", "In", "In", "In", "In", "In", "In", "As", "In", "In", "As", "As", "As", "P", "P", "P", "P", "P", "Nb", "Nb", "Nb", "Nb", "Nb", "Nb", "Nb", "Nb", "Nb", "Nb", "Nb", "Nb", "Nb", "Nb", "Nb", "Nb", "Nb", "Nb", "Nb", "Nb", "Nb", "Nb", "Nb", "Nb", "Nb", "Nb", "Nb", "Nb", "Nb", "Nb", "Nb", "Nb", "Nb", "Nb", "Nb", "Nb", "Nb", "Nb", "Nb", "Nb", "Nb", "Nb", "Nb", "Nb", "Nb"], "cartesian_positions_angstrom": [[-2.012, 7.024, -15.758], [-5.363, 7.699, -15.732], [-5.807, 4.384, -15.743], [-9.133, 5.035, -15.703], [-2.476, 3.699, -15.702], [1.312, 6.346, -15.654], [-8.681, 8.349, -15.648], [-8.188, 11.668, -15.636], [0.781, 3.012, -15.621], [-3.45, 9.073, -14.21], [-4.358, 2.398, -14.189], [-6.781, 9.704, -14.119], [-3.907, 5.713, -14.162], [-10.556, 7.002, -14.05], [-7.261, 6.357, -14.093], [-0.577, 5.039, -14.078], [2.639, 4.324, -13.997], [-1.071, 1.698, -13.999], [-1.99, 7.08, -12.506], [-5.344, 7.762, -12.48], [-8.131, 11.632, -12.371], [1.316, 6.419, -12.383], [-8.705, 8.316, -12.331], [-2.527, 3.782, -12.396], [-5.803, 4.378, -12.432], [0.72, 2.96, -12.212], [-9.128, 5.028, -12.162], [-3.41, 8.98, -11.613], [-6.812, 9.629, -11.496], [-4.358, 2.357, -11.567], [-10.602, 7.009, -11.408], [-3.921, 5.833, -11.377], [-0.618, 5.13, -11.289], [-7.149, 6.409, -11.295], [2.669, 4.413, -11.191], [-1.307, 1.847, -10.257], [-8.763, 4.682, -9.38], [-3.538, 3.96, -9.378], [-6.461, 3.343, -9.151], [1.003, 3.462, -9.092], [-6.932, 9.721, -8.848], [-2.016, 1.441, -7.631], [0.158, 5.845, -7.618], [-8.375, 11.908, -7.532], [-4.233, 6.051, -7.461], [-10.702, 7.663, -7.471], [-2.02, 7.41, -7.455], [-6.371, 7.568, -7.464], [-8.545, 6.261, -7.346], [-8.496, 4.501, -5.309], [-4.248, 4.501, -5.309], [-8.496, 10.502, -5.309], [0.0, 4.501, -5.309], [-6.372, 8.954, -5.309], [-2.124, 8.954, -5.309], [-10.62, 8.954, -5.309], [-2.124, 2.953, -5.309], [-8.496, 6.048, -3.186], [-6.372, 7.501, -3.186], [-4.248, 6.048, -3.186], [-2.124, 7.501, -3.186], [0.0, 0.047, -3.186], [-10.62, 7.501, -3.186], [0.0, 6.048, -3.186], [-2.124, 1.5, -3.186], [-8.496, 4.501, -1.062], [-4.248, 4.501, -1.062], [-8.496, 10.502, -1.062], [0.0, 4.501, -1.062], [-6.372, 8.954, -1.062], [-2.124, 8.954, -1.062], [-10.62, 8.954, -1.062], [-2.124, 2.953, -1.062], [-8.496, 6.048, 1.062], [-6.372, 7.501, 1.062], [-4.248, 6.048, 1.062], [-2.124, 7.501, 1.062], [0.0, 0.047, 1.062], [-10.62, 7.501, 1.062], [0.0, 6.048, 1.062], [-2.124, 1.5, 1.062], [-8.496, 4.501, 3.186], [-4.248, 4.501, 3.186], [-8.496, 10.502, 3.186], [0.0, 4.501, 3.186], [-6.372, 8.954, 3.186], [-2.124, 8.954, 3.186], [-10.62, 8.954, 3.186], [-2.124, 2.953, 3.186], [-8.496, 6.048, 5.309], [-6.372, 7.501, 5.309], [-4.248, 6.048, 5.309], [-2.124, 7.501, 5.309], [0.0, 0.047, 5.309], [-10.62, 7.501, 5.309], [0.0, 6.048, 5.309], [-2.124, 1.5, 5.309], [-6.442, 9.072, 7.321], [-8.504, 4.497, 7.384], [-2.096, 8.993, 7.403], [-0.01, 4.442, 7.439], [-10.613, 8.896, 7.43], [-4.205, 4.525, 7.457], [-2.142, 2.863, 7.485], [-8.567, 10.574, 7.533], [-6.43, 7.515, 9.353], [-4.239, 6.178, 9.52], [-8.479, 5.926, 9.587], [-10.573, 7.405, 9.575], [-2.341, 7.842, 9.688], [-2.118, 1.508, 9.725], [-8.481, 11.968, 9.814], [0.642, 5.24, 9.854], [-7.18, 3.958, 11.141], [-1.696, 3.798, 11.225], [-0.323, 7.738, 11.358], [2.008, 3.199, 11.411], [-4.343, 4.503, 11.508], [-6.807, 8.53, 11.587], [-8.468, 10.89, 12.536], [-8.957, 7.365, 13.379], [1.056, 5.509, 13.409], [-5.117, 10.126, 13.429], [-5.627, 6.766, 13.57], [-2.278, 6.132, 13.589], [0.53, 2.096, 13.592], [-6.152, 3.423, 13.61], [-2.707, 2.768, 13.624], [-4.192, 4.781, 14.296], [-0.425, 7.501, 14.397], [2.427, 3.444, 14.411], [-0.872, 4.158, 14.448], [-7.013, 8.722, 14.462], [-3.728, 8.045, 14.504], [-7.462, 5.43, 14.528], [-10.848, 6.096, 14.521], [-1.364, 0.864, 14.562], [-8.445, 10.774, 16.108], [-8.935, 7.432, 16.16], [-5.611, 6.77, 16.217], [1.021, 5.484, 16.206], [-2.301, 6.119, 16.225], [0.562, 2.17, 16.213], [-5.153, 10.09, 16.221], [-6.079, 3.448, 16.244], [-2.775, 2.832, 16.234], [-0.407, 7.479, 17.797], [-0.869, 4.155, 17.779], [-4.186, 4.794, 17.809], [2.452, 3.476, 17.757], [-10.812, 6.112, 17.764], [-7.036, 8.786, 17.779], [-3.722, 8.114, 17.811], [-7.503, 5.447, 17.802], [-1.347, 0.806, 17.79], [-6.063, 3.465, 19.481], [-2.289, 6.14, 19.475], [-2.772, 2.816, 19.465], [-5.123, 10.124, 19.447], [-5.586, 6.79, 19.471], [-8.426, 10.808, 19.407], [-8.894, 7.467, 19.417], [1.012, 5.487, 19.433], [0.54, 2.15, 19.42], [-7.461, 5.474, 21.07], [-3.688, 8.139, 21.105], [-4.174, 4.81, 21.111], [-10.775, 6.16, 21.013], [-6.985, 8.816, 21.031], [-1.354, 0.828, 21.038], [2.436, 3.494, 21.014], [-0.405, 7.489, 21.1], [-0.88, 4.157, 21.062]]}, "structure_relaxed_in_r2scan": {"lattice_angstrom": [[4.248, 6.001, 0.0], [-12.744, 6.001, 0.0], [-6.814, 0.443, 38.294]], "species": ["Nb", "Nb", "Nb", "Nb", "Nb", "Nb", "Nb", "Nb", "Nb", "Nb", "Nb", "Nb", "Nb", "Nb", "Nb", "Nb", "Nb", "Nb", "Nb", "Nb", "Nb", "Nb", "Nb", "Nb", "Nb", "Nb", "Nb", "P", "P", "P", "P", "As", "As", "As", "As", "In", "As", "In", "In", "In", "In", "P", "In", "In", "In", "P", "P", "P", "In", "As", "As", "As", "As", "In", "In", "In", "In", "In", "P", "In", "P", "In", "P", "In", "P", "As", "As", "As", "As", "In", "In", "In", "In", "In", "P", "In", "P", "In", "P", "In", "P", "As", "As", "As", "As", "In", "In", "In", "In", "In", "P", "In", "P", "In", "P", "In", "P", "In", "As", "In", "As", "In", "As", "In", "As", "P", "In", "In", "P", "P", "P", "In", "In", "In", "In", "In", "In", "As", "In", "In", "As", "As", "As", "P", "P", "P", "P", "P", "Nb", "Nb", "Nb", "Nb", "Nb", "Nb", "Nb", "Nb", "Nb", "Nb", "Nb", "Nb", "Nb", "Nb", "Nb", "Nb", "Nb", "Nb", "Nb", "Nb", "Nb", "Nb", "Nb", "Nb", "Nb", "Nb", "Nb", "Nb", "Nb", "Nb", "Nb", "Nb", "Nb", "Nb", "Nb", "Nb", "Nb", "Nb", "Nb", "Nb", "Nb", "Nb", "Nb", "Nb", "Nb"], "cartesian_positions_angstrom": [[-2.042, 7.005, -15.728], [-5.368, 7.671, -15.729], [-5.807, 4.353, -15.702], [-9.129, 5.009, -15.675], [-2.509, 3.672, -15.64], [1.289, 6.343, -15.608], [-8.691, 8.338, -15.654], [-8.201, 11.652, -15.61], [0.751, 2.992, -15.59], [-3.449, 9.026, -14.189], [-4.37, 2.359, -14.113], [-6.784, 9.66, -14.118], [-3.936, 5.697, -14.108], [-10.571, 6.988, -14.044], [-7.265, 6.33, -14.091], [-0.624, 5.007, -14.06], [2.642, 4.313, -13.984], [-1.091, 1.665, -13.907], [-2.028, 7.056, -12.454], [-5.365, 7.718, -12.459], [-8.13, 11.611, -12.36], [1.226, 6.366, -12.366], [-8.71, 8.286, -12.343], [-2.564, 3.746, -12.357], [-5.823, 4.339, -12.346], [0.763, 2.976, -12.238], [-9.129, 4.997, -12.188], [-3.454, 8.968, -11.596], [-6.793, 9.602, -11.479], [-4.379, 2.324, -11.47], [-10.588, 6.987, -11.401], [-3.953, 5.783, -11.29], [-0.66, 5.046, -11.262], [-7.188, 6.37, -11.268], [2.671, 4.422, -11.16], [-1.191, 1.72, -10.425], [-8.764, 4.638, -9.363], [-3.307, 3.887, -9.273], [-6.395, 3.38, -9.19], [0.947, 3.441, -9.068], [-6.944, 9.731, -8.81], [-2.019, 1.449, -7.739], [0.136, 5.853, -7.639], [-8.379, 11.906, -7.542], [-4.232, 6.094, -7.467], [-10.697, 7.66, -7.469], [-2.016, 7.436, -7.474], [-6.39, 7.564, -7.457], [-8.559, 6.25, -7.359], [-8.496, 4.501, -5.309], [-4.248, 4.501, -5.309], [-8.496, 10.502, -5.309], [0.0, 4.501, -5.309], [-6.372, 8.954, -5.309], [-2.124, 8.954, -5.309], [-10.62, 8.954, -5.309], [-2.124, 2.953, -5.309], [-8.496, 6.048, -3.186], [-6.372, 7.501, -3.186], [-4.248, 6.048, -3.186], [-2.124, 7.501, -3.186], [0.0, 0.047, -3.186], [-10.62, 7.501, -3.186], [0.0, 6.048, -3.186], [-2.124, 1.5, -3.186], [-8.496, 4.501, -1.062], [-4.248, 4.501, -1.062], [-8.496, 10.502, -1.062], [0.0, 4.501, -1.062], [-6.372, 8.954, -1.062], [-2.124, 8.954, -1.062], [-10.62, 8.954, -1.062], [-2.124, 2.953, -1.062], [-8.496, 6.048, 1.062], [-6.372, 7.501, 1.062], [-4.248, 6.048, 1.062], [-2.124, 7.501, 1.062], [0.0, 0.047, 1.062], [-10.62, 7.501, 1.062], [0.0, 6.048, 1.062], [-2.124, 1.5, 1.062], [-8.496, 4.501, 3.186], [-4.248, 4.501, 3.186], [-8.496, 10.502, 3.186], [0.0, 4.501, 3.186], [-6.372, 8.954, 3.186], [-2.124, 8.954, 3.186], [-10.62, 8.954, 3.186], [-2.124, 2.953, 3.186], [-8.496, 6.048, 5.309], [-6.372, 7.501, 5.309], [-4.248, 6.048, 5.309], [-2.124, 7.501, 5.309], [0.0, 0.047, 5.309], [-10.62, 7.501, 5.309], [0.0, 6.048, 5.309], [-2.124, 1.5, 5.309], [-6.456, 9.082, 7.321], [-8.503, 4.486, 7.366], [-2.092, 8.984, 7.412], [-0.012, 4.474, 7.455], [-10.625, 8.898, 7.433], [-4.196, 4.519, 7.447], [-2.12, 2.863, 7.5], [-8.578, 10.586, 7.55], [-6.409, 7.507, 9.334], [-4.215, 6.184, 9.502], [-8.459, 5.939, 9.56], [-10.573, 7.369, 9.557], [-2.305, 7.828, 9.685], [-2.092, 1.538, 9.746], [-8.478, 11.952, 9.898], [0.73, 5.231, 9.891], [-7.099, 3.988, 11.092], [-1.666, 3.804, 11.272], [-0.29, 7.785, 11.376], [2.101, 3.166, 11.392], [-4.343, 4.56, 11.527], [-6.772, 8.53, 11.574], [-8.468, 10.874, 12.635], [-8.955, 7.419, 13.363], [1.04, 5.508, 13.358], [-5.163, 10.179, 13.425], [-5.633, 6.767, 13.543], [-2.307, 6.127, 13.609], [0.508, 2.081, 13.554], [-6.16, 3.429, 13.634], [-2.762, 2.811, 13.647], [-4.224, 4.79, 14.362], [-0.449, 7.504, 14.4], [2.371, 3.456, 14.434], [-0.892, 4.179, 14.463], [-7.03, 8.747, 14.463], [-3.748, 8.065, 14.539], [-7.47, 5.435, 14.553], [-10.827, 6.136, 14.541], [-1.405, 0.891, 14.546], [-8.475, 10.807, 16.042], [-8.938, 7.461, 16.171], [-5.626, 6.783, 16.22], [0.998, 5.498, 16.182], [-2.33, 6.128, 16.258], [0.529, 2.172, 16.199], [-5.18, 10.122, 16.214], [-6.112, 3.459, 16.278], [-2.798, 2.828, 16.268], [-0.432, 7.492, 17.817], [-0.888, 4.16, 17.805], [-4.206, 4.807, 17.836], [2.429, 3.493, 17.745], [-10.839, 6.126, 17.755], [-7.046, 8.802, 17.751], [-3.751, 8.13, 17.835], [-7.509, 5.473, 17.828], [-1.377, 0.812, 17.764], [-6.061, 3.481, 19.46], [-2.284, 6.144, 19.453], [-2.781, 2.819, 19.428], [-5.145, 10.139, 19.408], [-5.59, 6.795, 19.455], [-8.443, 10.803, 19.324], [-8.896, 7.478, 19.37], [1.017, 5.478, 19.389], [0.535, 2.127, 19.39], [-7.466, 5.445, 21.035], [-3.681, 8.118, 21.094], [-4.164, 4.797, 21.08], [-10.774, 6.121, 20.967], [-6.974, 8.785, 21.001], [-1.341, 0.797, 20.994], [2.46, 3.463, 20.963], [-0.385, 7.466, 21.062], [-0.842, 4.135, 21.008]]}}, {"contact_face": "(100)", "contact_strains_percent": [5.0, -1.1], "area_angstrom2": 102.0, "formula": "As24In49Nb72P28", "electron_barrier_eV": -0.07, "hole_barrier_eV": 0.82, "interface_energy_J_per_m2": -0.33, "rough_electron_barriers_at_the_semiconductors_upper_and_lower_faces_from_the_field_in_its_middle_eV": [0.0, -0.15], "depth_of_the_deepest_atom_whose_bonding_differs_from_the_bulks_angstrom": 4.6, "k_mesh": [4, 4, 1], "largest_force_eV_per_angstrom": 0.046, "relaxation_settled": true, "thickest_mixed_layer_angstrom": 0.0, "contact_atoms": 72, "contact_atoms_over_3.6_angstrom_from_the_semiconductors": 36, "structure_from_the_learned_potential": {"lattice_angstrom": [[8.496, 6.001, 0.0], [-8.496, 6.001, 0.0], [-1.835, 2.404, 38.714]], "species": ["Nb", "Nb", "Nb", "Nb", "Nb", "Nb", "Nb", "Nb", "Nb", "Nb", "Nb", "Nb", "Nb", "Nb", "Nb", "Nb", "Nb", "Nb", "Nb", "Nb", "Nb", "Nb", "Nb", "Nb", "Nb", "Nb", "Nb", "P", "P", "P", "As", "As", "As", "As", "In", "In", "In", "In", "In", "In", "P", "In", "In", "P", "P", "P", "In", "As", "As", "As", "As", "In", "In", "In", "In", "In", "P", "In", "P", "In", "P", "In", "P", "As", "As", "As", "As", "In", "In", "In", "In", "In", "P", "In", "P", "In", "P", "In", "P", "As", "As", "As", "As", "In", "In", "In", "In", "In", "P", "In", "P", "In", "P", "In", "P", "In", "In", "As", "In", "As", "As", "In", "As", "P", "In", "P", "In", "P", "In", "P", "In", "As", "In", "In", "In", "In", "As", "In", "In", "In", "In", "As", "As", "P", "P", "P", "P", "P", "Nb", "Nb", "Nb", "Nb", "Nb", "Nb", "Nb", "Nb", "Nb", "Nb", "Nb", "Nb", "Nb", "Nb", "Nb", "Nb", "Nb", "Nb", "Nb", "Nb", "Nb", "Nb", "Nb", "Nb", "Nb", "Nb", "Nb", "Nb", "Nb", "Nb", "Nb", "Nb", "Nb", "Nb", "Nb", "Nb", "Nb", "Nb", "Nb", "Nb", "Nb", "Nb", "Nb", "Nb", "Nb"], "cartesian_positions_angstrom": [[6.636, 6.049, -15.408], [3.804, 8.061, -15.381], [0.012, 2.718, -15.377], [0.965, 10.06, -15.377], [-5.657, 6.701, -15.361], [-3.764, 9.381, -15.354], [1.906, 5.382, -15.345], [-2.809, 4.706, -15.34], [-0.933, 7.375, -15.33], [2.374, 3.059, -13.797], [1.442, 7.719, -13.78], [-1.403, 9.71, -13.782], [4.258, 5.729, -13.779], [-3.287, 7.048, -13.749], [-5.151, 4.389, -13.761], [-2.356, 2.423, -13.749], [-7.978, 6.376, -13.753], [-0.451, 5.05, -13.716], [6.593, 6.066, -12.286], [0.01, 2.741, -12.16], [3.777, 8.083, -12.107], [1.036, 9.983, -12.112], [-5.595, 6.707, -12.049], [-2.796, 4.746, -12.0], [-0.917, 7.373, -12.006], [1.916, 5.377, -12.001], [-3.785, 9.386, -12.004], [2.31, 2.979, -11.184], [1.452, 7.685, -11.177], [-3.283, 7.049, -11.138], [-1.32, 9.841, -11.012], [4.332, 5.827, -10.955], [-5.115, 4.39, -10.895], [-0.457, 5.008, -10.836], [-8.108, 6.394, -10.45], [-2.206, 2.273, -10.145], [-3.152, 9.08, -9.061], [1.474, 9.501, -9.02], [2.357, 3.934, -8.749], [0.22, 5.796, -7.682], [6.376, 7.514, -7.548], [4.275, 5.99, -7.538], [-8.437, 5.998, -7.526], [2.149, 1.592, -7.463], [-1.97, 7.451, -7.461], [2.157, 7.57, -7.437], [-4.203, 6.334, -7.108], [-4.248, 4.501, -5.309], [0.0, 10.502, -5.309], [0.0, 4.501, -5.309], [4.248, 4.501, -5.309], [2.124, 8.954, -5.309], [-2.124, 8.954, -5.309], [-2.124, 2.953, -5.309], [2.124, 2.953, -5.309], [-4.248, 6.048, -3.186], [2.124, 7.501, -3.186], [0.0, 0.047, -3.186], [-2.124, 7.501, -3.186], [0.0, 6.048, -3.186], [-2.124, 1.5, -3.186], [4.248, 6.048, -3.186], [2.124, 1.5, -3.186], [-4.248, 4.501, -1.062], [0.0, 10.502, -1.062], [0.0, 4.501, -1.062], [4.248, 4.501, -1.062], [2.124, 8.954, -1.062], [-2.124, 8.954, -1.062], [-2.124, 2.953, -1.062], [2.124, 2.953, -1.062], [-4.248, 6.048, 1.062], [2.124, 7.501, 1.062], [0.0, 0.047, 1.062], [-2.124, 7.501, 1.062], [0.0, 6.048, 1.062], [-2.124, 1.5, 1.062], [4.248, 6.048, 1.062], [2.124, 1.5, 1.062], [-4.248, 4.501, 3.186], [0.0, 10.502, 3.186], [0.0, 4.501, 3.186], [4.248, 4.501, 3.186], [2.124, 8.954, 3.186], [-2.124, 8.954, 3.186], [-2.124, 2.953, 3.186], [2.124, 2.953, 3.186], [-4.248, 6.048, 5.309], [2.124, 7.501, 5.309], [0.0, 0.047, 5.309], [-2.124, 7.501, 5.309], [0.0, 6.048, 5.309], [-2.124, 1.5, 5.309], [4.248, 6.048, 5.309], [2.124, 1.5, 5.309], [-2.148, 3.024, 7.356], [2.127, 8.966, 7.386], [-0.011, 10.474, 7.4], [-2.151, 8.938, 7.439], [0.032, 4.471, 7.441], [-4.274, 4.526, 7.467], [2.161, 2.917, 7.461], [4.244, 4.515, 7.497], [-2.136, 1.576, 9.45], [-0.044, 0.138, 9.406], [-2.193, 7.397, 9.518], [4.223, 6.153, 9.562], [2.057, 7.532, 9.506], [-0.025, 6.022, 9.553], [-6.331, 7.454, 9.609], [-4.274, 5.891, 9.723], [-0.222, 10.589, 11.478], [-2.089, 2.805, 11.701], [1.998, 8.997, 11.632], [-2.115, 8.678, 11.738], [2.658, 2.844, 11.748], [-4.261, 4.359, 11.913], [0.24, 4.689, 12.086], [4.487, 5.141, 12.189], [7.601, 6.327, 13.346], [0.116, 7.588, 13.39], [-4.712, 7.159, 13.86], [-1.801, 5.159, 14.014], [1.023, 3.016, 14.189], [4.728, 8.366, 14.235], [2.848, 5.767, 14.268], [-2.745, 9.831, 14.314], [1.807, 10.413, 14.347], [-4.256, 4.738, 14.799], [-1.39, 2.727, 14.932], [-2.373, 7.486, 15.023], [2.442, 8.103, 15.116], [5.175, 6.097, 15.15], [3.354, 3.445, 15.141], [-6.988, 6.735, 15.145], [0.578, 5.305, 15.141], [-0.438, 10.058, 15.317], [7.599, 6.427, 16.752], [-4.664, 7.085, 16.736], [0.033, 7.737, 16.763], [-1.86, 5.078, 16.746], [4.773, 8.465, 16.834], [0.988, 3.072, 16.841], [2.903, 5.755, 16.904], [1.976, 10.418, 16.918], [-2.806, 9.759, 16.93], [-4.169, 4.779, 18.376], [-1.362, 2.754, 18.36], [-2.305, 7.399, 18.387], [2.406, 8.088, 18.432], [-7.028, 6.77, 18.41], [0.501, 5.439, 18.402], [5.266, 6.109, 18.447], [-0.427, 10.088, 18.459], [3.358, 3.41, 18.458], [0.056, 7.76, 20.083], [1.958, 10.437, 20.078], [-4.648, 7.094, 20.069], [2.884, 5.773, 20.099], [4.799, 8.439, 20.063], [-1.834, 5.108, 20.041], [-2.772, 9.755, 20.111], [7.609, 6.445, 20.073], [0.999, 3.098, 20.066], [0.532, 5.448, 21.687], [2.429, 8.11, 21.686], [-4.173, 4.784, 21.684], [3.368, 3.436, 21.715], [5.26, 6.113, 21.695], [-1.342, 2.778, 21.671], [-2.296, 7.436, 21.7], [-0.407, 10.107, 21.698], [-7.014, 6.782, 21.686]]}, "structure_relaxed_in_r2scan": {"lattice_angstrom": [[8.496, 6.001, 0.0], [-8.496, 6.001, 0.0], [-1.784, 2.477, 38.629]], "species": ["Nb", "Nb", "Nb", "Nb", "Nb", "Nb", "Nb", "Nb", "Nb", "Nb", "Nb", "Nb", "Nb", "Nb", "Nb", "Nb", "Nb", "Nb", "Nb", "Nb", "Nb", "Nb", "Nb", "Nb", "Nb", "Nb", "Nb", "P", "P", "P", "As", "As", "As", "As", "In", "In", "In", "In", "In", "In", "P", "In", "In", "P", "P", "P", "In", "As", "As", "As", "As", "In", "In", "In", "In", "In", "P", "In", "P", "In", "P", "In", "P", "As", "As", "As", "As", "In", "In", "In", "In", "In", "P", "In", "P", "In", "P", "In", "P", "As", "As", "As", "As", "In", "In", "In", "In", "In", "P", "In", "P", "In", "P", "In", "P", "In", "In", "As", "In", "As", "As", "In", "As", "P", "In", "P", "In", "P", "In", "P", "In", "As", "In", "In", "In", "In", "As", "In", "In", "In", "In", "As", "As", "P", "P", "P", "P", "P", "Nb", "Nb", "Nb", "Nb", "Nb", "Nb", "Nb", "Nb", "Nb", "Nb", "Nb", "Nb", "Nb", "Nb", "Nb", "Nb", "Nb", "Nb", "Nb", "Nb", "Nb", "Nb", "Nb", "Nb", "Nb", "Nb", "Nb", "Nb", "Nb", "Nb", "Nb", "Nb", "Nb", "Nb", "Nb", "Nb", "Nb", "Nb", "Nb", "Nb", "Nb", "Nb", "Nb", "Nb", "Nb"], "cartesian_positions_angstrom": [[6.638, 6.036, -15.331], [3.802, 8.043, -15.318], [-0.001, 2.697, -15.325], [0.956, 10.034, -15.316], [-5.664, 6.676, -15.315], [-3.778, 9.376, -15.304], [1.905, 5.36, -15.29], [-2.815, 4.678, -15.284], [-0.938, 7.357, -15.282], [2.367, 3.054, -13.762], [1.432, 7.702, -13.742], [-1.398, 9.714, -13.738], [4.266, 5.729, -13.724], [-3.278, 7.042, -13.739], [-5.156, 4.376, -13.7], [-2.338, 2.41, -13.659], [-7.976, 6.377, -13.698], [-0.457, 5.048, -13.679], [6.613, 6.046, -12.241], [0.062, 2.771, -12.142], [3.77, 8.088, -12.072], [1.035, 9.99, -12.112], [-5.574, 6.723, -12.052], [-2.807, 4.768, -11.988], [-0.908, 7.376, -11.97], [1.929, 5.379, -11.937], [-3.779, 9.418, -11.982], [2.355, 2.974, -11.149], [1.446, 7.682, -11.123], [-3.27, 7.087, -11.118], [-1.296, 9.837, -10.954], [4.341, 5.834, -10.893], [-5.123, 4.411, -10.838], [-0.484, 4.992, -10.791], [-8.074, 6.422, -10.454], [-2.188, 2.276, -10.223], [-3.144, 8.99, -9.069], [1.379, 9.544, -9.007], [2.419, 3.959, -8.7], [0.212, 5.794, -7.711], [6.361, 7.548, -7.6], [4.235, 6.067, -7.557], [-8.476, 6.016, -7.556], [2.141, 1.592, -7.465], [-1.965, 7.42, -7.416], [2.111, 7.607, -7.45], [-4.214, 6.346, -7.091], [-4.248, 4.501, -5.309], [0.0, 10.502, -5.309], [0.0, 4.501, -5.309], [4.248, 4.501, -5.309], [2.124, 8.954, -5.309], [-2.124, 8.954, -5.309], [-2.124, 2.953, -5.309], [2.124, 2.953, -5.309], [-4.248, 6.048, -3.186], [2.124, 7.501, -3.186], [0.0, 0.047, -3.186], [-2.124, 7.501, -3.186], [0.0, 6.048, -3.186], [-2.124, 1.5, -3.186], [4.248, 6.048, -3.186], [2.124, 1.5, -3.186], [-4.248, 4.501, -1.062], [0.0, 10.502, -1.062], [0.0, 4.501, -1.062], [4.248, 4.501, -1.062], [2.124, 8.954, -1.062], [-2.124, 8.954, -1.062], [-2.124, 2.953, -1.062], [2.124, 2.953, -1.062], [-4.248, 6.048, 1.062], [2.124, 7.501, 1.062], [0.0, 0.047, 1.062], [-2.124, 7.501, 1.062], [0.0, 6.048, 1.062], [-2.124, 1.5, 1.062], [4.248, 6.048, 1.062], [2.124, 1.5, 1.062], [-4.248, 4.501, 3.186], [0.0, 10.502, 3.186], [0.0, 4.501, 3.186], [4.248, 4.501, 3.186], [2.124, 8.954, 3.186], [-2.124, 8.954, 3.186], [-2.124, 2.953, 3.186], [2.124, 2.953, 3.186], [-4.248, 6.048, 5.309], [2.124, 7.501, 5.309], [0.0, 0.047, 5.309], [-2.124, 7.501, 5.309], [0.0, 6.048, 5.309], [-2.124, 1.5, 5.309], [4.248, 6.048, 5.309], [2.124, 1.5, 5.309], [-2.144, 3.02, 7.366], [2.115, 8.962, 7.398], [-0.025, 10.475, 7.392], [-2.167, 8.947, 7.445], [0.029, 4.48, 7.433], [-4.277, 4.516, 7.445], [2.163, 2.923, 7.47], [4.236, 4.541, 7.506], [-2.134, 1.594, 9.464], [-0.081, 0.098, 9.44], [-2.214, 7.411, 9.514], [4.231, 6.198, 9.59], [2.042, 7.54, 9.521], [-0.05, 6.043, 9.544], [-6.359, 7.409, 9.569], [-4.283, 5.873, 9.711], [-0.23, 10.624, 11.561], [-2.087, 2.802, 11.75], [2.01, 9.008, 11.667], [-2.061, 8.634, 11.778], [2.574, 2.721, 11.754], [-4.252, 4.388, 11.918], [0.302, 4.708, 12.104], [4.372, 4.948, 12.158], [7.626, 6.36, 13.438], [0.142, 7.629, 13.439], [-4.67, 7.144, 13.867], [-1.786, 5.188, 14.045], [1.021, 3.0, 14.229], [4.752, 8.403, 14.258], [2.836, 5.768, 14.229], [-2.729, 9.875, 14.315], [1.83, 10.406, 14.412], [-4.23, 4.758, 14.873], [-1.396, 2.762, 14.981], [-2.365, 7.51, 15.029], [2.465, 8.104, 15.14], [5.169, 6.124, 15.196], [3.367, 3.453, 15.12], [-6.941, 6.737, 15.171], [0.595, 5.305, 15.16], [-0.439, 10.073, 15.338], [7.608, 6.439, 16.772], [-4.667, 7.09, 16.763], [0.047, 7.747, 16.748], [-1.848, 5.095, 16.785], [4.784, 8.467, 16.864], [0.987, 3.069, 16.855], [2.898, 5.762, 16.88], [1.969, 10.418, 16.963], [-2.797, 9.762, 16.915], [-4.174, 4.77, 18.391], [-1.366, 2.748, 18.379], [-2.312, 7.419, 18.379], [2.404, 8.083, 18.442], [-7.026, 6.775, 18.416], [0.524, 5.435, 18.404], [5.258, 6.098, 18.444], [-0.432, 10.096, 18.46], [3.361, 3.419, 18.442], [0.052, 7.769, 20.058], [1.969, 10.446, 20.077], [-4.644, 7.098, 20.05], [2.887, 5.771, 20.073], [4.805, 8.453, 20.064], [-1.838, 5.116, 20.011], [-2.77, 9.758, 20.078], [7.614, 6.462, 20.071], [1.004, 3.099, 20.047], [0.56, 5.489, 21.639], [2.442, 8.131, 21.666], [-4.145, 4.812, 21.686], [3.404, 3.476, 21.692], [5.274, 6.136, 21.67], [-1.32, 2.798, 21.668], [-2.269, 7.472, 21.674], [-0.386, 10.129, 21.677], [-6.987, 6.816, 21.676]]}}], "notes_on_the_results": {"notes": ["in cell 1 the two interfaces together are rich in the semiconductor's anions, as the search could choose among a face's endings and add atoms; a real contact with fewer to draw on could have another barrier", "at electron barriers under 0.10 eV the Fermi level is inside r²SCAN's own conduction band, whose electrons may hold the barrier up", "a negative interface energy may mean that the two crystals gain by reacting, or may come from where a free chemical potential was put in its range. The barrier is that of the arrangements found, and another search could give a different one", "the search could add or remove atoms at the chemical potentials given, as if from a reservoir, and the interface energy includes what that gained; had the two crystals been their only source, with pure elements left over or the alloy's proportions shifted, the same cells would give −0.27 J/m², or less if those elements reacted in turn"]}, "run_times": ["structure search with the learned potential PET-MAD, 5 runs (99 to 173 atoms): 647 to 1,356 s each on 16 vCPUs (AMD EPYC).", "r²SCAN relaxation in our DFT code, 2 runs (173 atoms): 460 to 601 s each on 16 vCPUs (AMD EPYC).", "r²SCAN single point in our DFT code (173 atoms): 203 s on 60 vCPUs (AMD EPYC).", "r²SCAN single point in our DFT code (173 atoms): 222 s on 60 vCPUs (Intel Xeon)."]}